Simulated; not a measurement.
{"material": "amorphous SiO₂/largely crystalline HfO₂ with an oxide layer of 50% Po and 50% Zr", "family": "dipole layers between amorphous silica and largely crystalline hafnia", "design": {"dopant": "Zr", "codopant": "Po", "share": 50}, "added_cations_1e14_per_cm2": {"Po": 3.63, "Zr": 3.63}, "method": "Learned potentials made this structure. NEP89 quenched the two films, and PET-MAD relaxed them, and then, with every mass set to 25 u, melted the middle of the stack at 5000 K, held it at 3200 K for 4.5 ps, cooled it to 1400 K in 9 ps and then to 100 K, and relaxed it. r²SCAN at 500 eV (PAW, Γ point, dipole correction) then relaxed it for up to 12 steps, towards 0.12 eV/Å. Atoms tagged 0 stayed where the potentials put them, and those tagged 2 moved as one body. The undoped stacks' and crystalline oxides' values were calculated beforehand in the DFT code, with the same PAW files. A threshold shift is the vacuum step of a blank, which is the same stack with a layer of HfO₂, less this stack's.", "check_against_measurements": "This method missed its check: for six elements, differences between mean shifts were 0.32 V off, where 0.25 was allowed and predicting no change gives 0.44. That supports a large change's direction, and not its size. The other quantities are unchecked. No measured shift was compared for Po. No measured shift was compared for Zr.", "limits": "There is no silicon channel, gate metal or fixed charge, and the layer was put at the interface by hand. The potentials have no explicit long-range electrostatics. PET-MAD's energies favour large dipoles more than r²SCAN's do, so it probably exaggerates differences between layers. The slab's free faces can set its gap. The melt's height is fixed by an assumed volume for each oxide, which the added thickness mostly repeats.", "note": "This is one small glass. Its step scatters from glass to glass by 0.6 to 1.2 V, depending on the layer, so only the mean of many is a prediction. A state's shares are as the DFT code divides it among the atoms, and another division would give other shares.", "zero_of_the_shifts": "The blank only adds HfO₂ to HfO₂, which should shift nothing, yet its vacuum step lies 0.26 ± 0.05 V from that of the stack with no layer, for an unknown cause. So the zero of these shifts is unsure by about that much, and those from the blank were mostly more negative than the measured ones.", "threshold_shift_of_all_cells_V": {"mean": -0.656, "standard_error": 0.065, "cells": 125, "mean_from_the_stack_with_no_layer": -0.385}, "r2SCAN": {"vacuum_step_hafnia_less_silica_eV": -0.63, "slab_gap_eV": 3.504, "highest_filled_state_shares": {"O": 0.95, "Si": 0.0, "Hf": 0.04, "Po": 0.0, "Zr": 0.0}, "lowest_empty_state_shares": {"O": 0.42, "Si": 0.01, "Hf": 0.06, "Po": 0.37, "Zr": 0.14}, "threshold_shift_V": -0.254, "largest_force_left_eV_per_angstrom": 0.095, "dopants": {"Po": {"effective_coordination_number": 3.89, "oxygen_bond_angstrom": 2.098, "share_of_its_oxygens_on_Si": 0.11, "share_of_its_oxygens_on_Hf": 0.78}, "Zr": {"effective_coordination_number": 5.32, "oxygen_bond_angstrom": 2.097, "share_of_its_oxygens_on_Si": 0.0, "share_of_its_oxygens_on_Hf": 0.9}}, "Si_O_Si_bridges": 46, "oxygens_on_one_Si": 4, "O_O_bonds": 0}, "structure_from_the_learned_potentials": {"cell_angstrom": [10.5, 10.5, 29.0], "elements": "O Si O O O O Si O O O Si O O Si O O Si Si Si O O Si O O O Si Si O Si O O O Si O O Si Si O O Si O Si O Si O O O O Si Si O O Si O O Si O O Si O O O O O O O Si O O O Si O O O Hf O O O O O Hf O O Hf O O Hf O O O Hf O O O Hf O O O Hf O Hf O O O O O O O O O O O Hf O O Hf Hf Hf O O Hf O O Hf Hf Hf Hf Hf Hf Hf O O O Hf Hf Hf O O O O O O Hf O O O Po Zr Zr O Po Zr Zr O O Po O O O O O O O O Po O O O", "tags": "010010001011001101110100101100110100100110001000000100100001011101101111112212221112112212212112212111222112122222112122222121222111111121111212111111111111111111111111", "positions_angstrom": [[7.891, 5.193, 6.175], [9.345, 1.741, 10.23], [6.822, 0.282, 7.904], [1.609, 0.13, 7.855], [1.921, 1.46, 10.124], [0.536, 1.276, 5.734], [8.693, 3.921, 6.839], [8.406, 7.182, 7.876], [2.931, 9.041, 11.681], [0.491, 7.145, 7.768], [8.957, 4.574, 9.965], [7.818, 1.749, 9.718], [2.058, 3.404, 5.225], [9.74, 7.282, 8.815], [0.304, 6.797, 15.553], [7.039, 8.838, 9.717], [4.563, 2.6, 8.113], [4.255, 9.055, 10.805], [3.291, 5.003, 11.45], [7.453, 4.522, 10.572], [5.439, 8.671, 7.608], [9.665, 9.32, 11.211], [3.94, 5.146, 5.086], [1.858, 6.798, 5.495], [2.967, 5.526, 9.924], [4.308, 0.776, 5.785], [6.144, 5.465, 10.612], [9.816, 8.648, 9.718], [6.03, 9.64, 8.758], [7.02, 7.79, 5.702], [0.607, 4.56, 13.951], [4.083, 1.399, 11.946], [7.302, 1.797, 8.171], [9.673, 6.049, 9.948], [4.41, 7.724, 5.34], [0.564, 7.515, 6.172], [6.907, 8.35, 11.259], [9.622, 7.086, 5.544], [4.414, 2.258, 5.036], [3.196, 2.185, 10.874], [1.927, 8.229, 14.148], [1.221, 1.483, 8.657], [6.127, 2.892, 8.211], [3.434, 6.524, 5.822], [5.506, 5.77, 9.141], [3.928, 3.719, 7.159], [5.436, 10.142, 5.427], [4.317, 1.161, 7.376], [8.194, 6.815, 6.296], [3.628, 3.622, 5.57], [8.135, 2.38, 6.887], [2.788, 5.901, 12.672], [0.884, 2.815, 6.154], [3.536, 6.479, 7.432], [10.137, 1.431, 8.868], [1.424, 10.497, 6.233], [8.848, 4.271, 8.4], [2.868, 0.084, 5.497], [5.616, 8.594, 5.991], [9.692, 3.282, 10.711], [0.703, 9.109, 5.914], [4.939, 4.869, 11.508], [2.609, 3.523, 11.617], [4.808, 10.183, 9.727], [10.112, 3.799, 6.066], [4.043, 2.707, 9.605], [3.988, 6.398, 8.991], [1.507, 2.741, 7.67], [6.758, 6.765, 11.358], [5.525, 8.956, 11.861], [1.779, 9.208, 12.81], [4.093, 7.796, 9.799], [8.327, 1.005, 17.61], [6.63, 6.206, 20.105], [10.063, 0.615, 22.435], [8.316, 9.999, 22.148], [7.934, 3.11, 19.362], [6.564, 9.677, 23.959], [8.314, 7.275, 21.956], [8.311, 2.026, 21.948], [8.624, 7.66, 19.727], [3.831, 5.765, 15.606], [1.601, 4.658, 16.212], [4.812, 8.53, 23.537], [9.849, 9.337, 16.35], [7.398, 1.682, 14.77], [1.312, 8.531, 23.54], [1.312, 4.753, 22.15], [1.566, 4.822, 18.859], [4.812, 10.0, 22.145], [8.312, 3.276, 23.534], [6.166, 4.022, 16.947], [8.313, 4.75, 22.148], [8.217, 7.117, 17.826], [8.229, 0.928, 19.666], [3.064, 1.984, 23.904], [3.067, 7.235, 23.913], [6.97, 9.415, 16.092], [6.563, 5.864, 22.439], [2.704, 8.491, 19.913], [1.307, 8.636, 16.193], [10.101, 0.515, 20.332], [4.81, 4.752, 22.149], [6.559, 7.236, 23.907], [6.562, 1.984, 23.902], [3.138, 6.031, 20.389], [4.966, 0.925, 15.022], [4.809, 7.277, 21.953], [3.0, 0.727, 20.245], [4.81, 2.026, 21.948], [10.059, 1.983, 23.907], [1.312, 10.001, 22.147], [3.062, 0.615, 22.433], [1.309, 7.279, 21.958], [5.506, 3.7, 13.932], [10.293, 0.922, 16.896], [8.314, 8.529, 23.539], [1.977, 5.926, 14.507], [3.061, 9.677, 23.96], [1.309, 2.028, 21.95], [4.811, 3.276, 23.534], [10.064, 9.676, 23.963], [10.06, 7.234, 23.916], [1.452, 6.854, 19.587], [10.062, 5.866, 22.442], [1.389, 10.024, 19.761], [1.311, 3.279, 23.536], [6.564, 0.613, 22.432], [3.061, 5.867, 22.441], [4.376, 7.609, 16.782], [7.967, 9.432, 19.502], [1.377, 10.224, 17.789], [5.043, 3.56, 19.5], [6.105, 5.024, 15.304], [4.623, 1.644, 19.51], [6.583, 4.482, 18.845], [6.562, 4.425, 23.962], [0.05, 8.4, 19.515], [2.843, 2.45, 14.91], [10.06, 6.034, 20.244], [6.334, 0.861, 20.282], [10.062, 4.424, 23.964], [6.701, 0.779, 16.377], [3.06, 4.425, 23.964], [0.343, 2.125, 18.332], [6.106, 7.011, 15.8], [10.247, 3.804, 19.356], [3.047, 4.498, 17.482], [3.318, 0.952, 16.297], [3.367, 9.298, 16.181], [5.813, 1.824, 13.352], [9.985, 4.674, 15.692], [4.668, 7.257, 19.837], [4.54, 5.952, 18.174], [1.762, 0.282, 13.055], [8.236, 7.84, 15.941], [10.168, 2.537, 15.607], [5.098, 8.47, 18.379], [8.089, 5.246, 15.133], [2.179, 7.314, 17.516], [0.357, 8.785, 12.132], [9.615, 0.479, 11.222], [3.23, 2.491, 17.706], [9.499, 4.6, 17.687], [1.126, 2.083, 13.961], [1.297, 0.527, 15.525], [5.129, 0.87, 17.674], [8.276, 8.849, 11.956]]}, "structure_after_r2SCAN": {"cell_angstrom": [10.5, 10.5, 29.0], "elements": "O Si O O O O Si O O O Si O O Si O O Si Si Si O O Si O O O Si Si O Si O O O Si O O Si Si O O Si O Si O Si O O O O Si Si O O Si O O Si O O Si O O O O O O O Si O O O Si O O O Hf O O O O O Hf O O Hf O O Hf O O O Hf O O O Hf O O O Hf O Hf O O O O O O O O O O O Hf O O Hf Hf Hf O O Hf O O Hf Hf Hf Hf Hf Hf Hf O O O Hf Hf Hf O O O O O O Hf O O O Po Zr Zr O Po Zr Zr O O Po O O O O O O O O Po O O O", "tags": "010010001011001101110100101100110100100110001000000100100001011101101111112212221112112212212112212111222112122222112122222121222111111121111212111111111111111111111111", "positions_angstrom": [[7.891, 5.193, 6.175], [9.325, 1.76, 10.218], [6.822, 0.282, 7.904], [1.609, 0.13, 7.855], [1.899, 1.504, 10.122], [0.536, 1.276, 5.734], [8.693, 3.921, 6.839], [8.406, 7.182, 7.876], [2.877, 9.422, 11.555], [0.491, 7.145, 7.768], [8.961, 4.59, 9.958], [7.803, 1.796, 9.711], [2.058, 3.404, 5.225], [9.74, 7.282, 8.815], [0.213, 7.359, 15.288], [6.994, 8.799, 9.732], [4.563, 2.6, 8.113], [4.222, 9.153, 10.776], [3.281, 5.077, 11.383], [7.452, 4.568, 10.551], [5.439, 8.671, 7.608], [9.601, 9.344, 11.182], [3.94, 5.146, 5.086], [1.858, 6.798, 5.495], [2.961, 5.561, 9.856], [4.308, 0.776, 5.785], [6.132, 5.492, 10.588], [9.766, 8.658, 9.699], [6.03, 9.64, 8.758], [7.02, 7.79, 5.702], [0.57, 5.1, 13.691], [4.065, 1.564, 11.969], [7.302, 1.797, 8.171], [9.685, 6.057, 9.946], [4.41, 7.724, 5.34], [0.564, 7.515, 6.172], [6.846, 8.349, 11.285], [9.622, 7.086, 5.544], [4.414, 2.258, 5.036], [3.155, 2.255, 10.866], [1.997, 8.696, 14.006], [1.221, 1.483, 8.657], [6.127, 2.892, 8.211], [3.434, 6.524, 5.822], [5.52, 5.898, 9.136], [3.928, 3.719, 7.159], [5.436, 10.142, 5.427], [4.317, 1.161, 7.376], [8.194, 6.815, 6.296], [3.628, 3.622, 5.57], [8.135, 2.38, 6.887], [2.902, 6.104, 12.538], [0.884, 2.815, 6.154], [3.536, 6.479, 7.432], [10.132, 1.44, 8.869], [1.424, 10.497, 6.233], [8.848, 4.271, 8.4], [2.868, 0.084, 5.497], [5.616, 8.594, 5.991], [9.681, 3.296, 10.721], [0.703, 9.109, 5.914], [4.916, 4.772, 11.38], [2.533, 3.626, 11.568], [4.832, 10.24, 9.701], [10.112, 3.799, 6.066], [4.006, 2.737, 9.585], [3.983, 6.474, 8.98], [1.507, 2.741, 7.67], [6.669, 6.764, 11.44], [5.46, 8.974, 11.855], [1.708, 9.622, 12.656], [3.998, 7.866, 9.813], [8.289, 1.698, 17.372], [6.548, 6.934, 19.865], [9.961, 1.344, 22.166], [8.214, 10.728, 21.88], [7.908, 3.834, 19.108], [6.462, 10.406, 23.691], [8.212, 8.005, 21.688], [8.209, 2.755, 21.68], [8.524, 8.35, 19.487], [3.809, 6.382, 15.41], [1.575, 5.244, 15.949], [4.711, 9.259, 23.269], [9.816, 9.948, 16.114], [7.386, 2.209, 14.504], [1.21, 9.26, 23.272], [1.21, 5.482, 21.882], [1.482, 5.517, 18.602], [4.71, 10.729, 21.877], [8.21, 4.006, 23.266], [6.177, 4.744, 16.741], [8.212, 5.48, 21.88], [8.15, 7.749, 17.592], [8.143, 1.613, 19.421], [2.962, 2.713, 23.636], [2.966, 7.965, 23.644], [6.975, 10.052, 15.928], [6.461, 6.594, 22.171], [2.624, 9.178, 19.642], [1.264, 9.242, 15.979], [10.021, 1.249, 20.051], [4.709, 5.481, 21.881], [6.458, 7.966, 23.639], [6.46, 2.714, 23.634], [3.047, 6.73, 20.118], [4.94, 1.515, 14.823], [4.707, 8.006, 21.684], [2.912, 1.438, 19.976], [4.709, 2.755, 21.68], [9.957, 2.712, 23.639], [1.21, 10.73, 21.879], [2.96, 1.344, 22.165], [1.208, 8.008, 21.69], [5.436, 4.258, 13.895], [10.248, 1.568, 16.658], [8.212, 9.258, 23.27], [1.962, 6.45, 14.298], [2.96, 10.406, 23.692], [1.207, 2.757, 21.682], [4.709, 4.006, 23.266], [9.962, 10.405, 23.695], [9.958, 7.963, 23.648], [1.347, 7.534, 19.352], [9.96, 6.596, 22.174], [1.312, 10.714, 19.524], [1.209, 4.008, 23.268], [6.463, 1.343, 22.164], [2.96, 6.596, 22.173], [4.356, 8.286, 16.521], [7.892, 10.126, 19.236], [1.313, 10.877, 17.551], [5.003, 4.27, 19.24], [6.047, 5.703, 15.095], [4.541, 2.36, 19.258], [6.546, 5.205, 18.633], [6.46, 5.154, 23.694], [-0.041, 9.092, 19.276], [2.814, 3.026, 14.608], [9.953, 6.7, 19.972], [6.248, 1.579, 20.02], [9.96, 5.153, 23.696], [6.662, 1.402, 16.172], [2.959, 5.154, 23.696], [0.328, 2.822, 18.032], [6.063, 7.711, 15.525], [10.187, 4.466, 19.064], [3.0, 5.197, 17.274], [3.274, 1.61, 16.068], [3.301, 9.961, 15.953], [5.777, 2.439, 13.193], [9.904, 5.293, 15.406], [4.558, 7.98, 19.581], [4.489, 6.661, 17.925], [1.449, 0.679, 12.826], [8.204, 8.471, 15.726], [10.109, 3.119, 15.298], [5.036, 9.166, 18.107], [8.034, 5.916, 14.858], [2.104, 7.942, 17.276], [0.356, 8.906, 12.066], [9.496, 0.488, 11.196], [3.196, 3.192, 17.461], [9.457, 5.239, 17.384], [1.069, 2.646, 13.729], [1.268, 1.156, 15.297], [5.076, 1.548, 17.445], [8.24, 8.828, 11.952]]}, "run_times": ["melt and quench of 2 cells with the learned potential PET-MAD, 64 runs (168 atoms): 2,238 to 5,325 s each on 4 vCPUs (AMD EPYC, Intel Xeon).", "r²SCAN relaxation, 127 runs (168 atoms): 553 to 5,381 s each on 16 vCPUs (AMD EPYC, Intel Xeon).", "HSE06 single point, 4 runs (168 atoms): 785 to 1,457 s each on 16 vCPUs (AMD EPYC, Intel Xeon)."]}